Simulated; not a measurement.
{"formula": "Na2TlYF8", "space_group": "Pmmm", "property": "band gap", "method": {"name": "HSE06, without phonons or spin–orbit coupling, but for the values that name the coupling", "program": "dft"}, "notes": ["The change that spin–orbit coupling makes to the gap is from HSE06 made self-consistent with it.", "Coordinates of k are in the reciprocal axes of the conventional cell."], "values": {"band_gap_eV": 4.98, "gap_type": "indirect", "valence_top_at": "zone-boundary point k = (0.5, 0, 0)", "conduction_bottom_at": "Γ", "least_direct_gap_eV": 5.1, "least_direct_gap_at": "Γ", "band_gap_with_spin_orbit_eV": 5.0, "least_direct_gap_with_spin_orbit_eV": 5.08}, "structure": {"cell": {"a": 3.77, "b": 5.456, "c": 7.575}, "sites": [["Na", "2q", 0, 0, 0.2479], ["Tl", "1f", 0.5, 0.5, 0], ["Y", "1h", 0.5, 0.5, 0.5], ["F", "2m", 0, 0.2648, 0], ["F", "2n", 0, 0.2666, 0.5], ["F", "4v", 0.5, 0.2669, 0.2497]], "relaxed_in": "r²SCAN", "starting_structure": "a calculated one from the Alexandria database"}, "ground_state": {"method": "r²SCAN", "program": "dft", "energy_above_hull_meV_per_atom": 10, "band_gap_eV": 3.57, "band_gap_with_spin_orbit_eV": 3.59, "magnetic_order": "none"}, "notes_on_the_results": {"on_the_method": {"known_error": "In our tests on ten ionic halides to which it gave 4 to 6 eV, HSE06 was 1.1 to 2.6 eV narrower than the measured band gap."}}, "run_times": {"this_property": ["HSE06 single point (12 atoms, 32 k-points): 5 s on 16 vCPUs (AMD EPYC).", "HSE06 single point with band energies (12 atoms, 45 k-points, bands at 1 k-point): 11 s on 16 vCPUs (Intel Xeon).", "HSE06+SOC single point with band energies (12 atoms, 45 k-points, bands at 1 k-point): 23 s on 16 vCPUs (AMD EPYC).", "Together these used 10 vCPU-minutes."]}}